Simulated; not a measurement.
{"molecule": "RuH2Cl", "what": "The cross section and rate for the ionisation of chlorodihydridoruthenium by electrons, with its polarisability, in the gas", "formula": "H2ClRu", "about": "Each species is calculated as one molecule in vacuum, in its lowest form found. Molecules are chosen to fill series, and some have never been made.", "series": ["The ions of MH2Cl, in the gas", "The ions of RuClX2, in the gas", "The ions of RuH2X, in the gas", "The ions of RuHₙCl, in the gas", "The ions of RuH₃₋ₙClₙ, in the gas", "The ions of RuH2Clₙ, in the gas"], "method": {"structure": "The lowest form found of the neutral, a doublet, from starts that the learned potential OrbMol-v2 proposed. It was relaxed in ωB97X-D3(BJ), in PySCF.", "cross_section": "The binary-encounter-Bethe (BEB) model of Kim and Rudd (Phys. Rev. A 50, 3954), a formula with no fitted constant, on the binding and kinetic energies of Hartree–Fock orbitals from PySCF 2.15.1. Those are in def2-TZVP. The level with the largest share (80%) of the orbital that ωB97X-D3(BJ)'s ion lacks is moved to ωB97M-V's vertical ionisation energy, as is any that lies above that, and the others keep Hartree–Fock's energies, which are often too deep. The rates depend strongly on those levels, so they're rougher than the peak. It's the total over all the ions that a collision gives, but leaves out excitation followed by autoionisation. Orbitals of like energies are listed together. Atoms beyond Ne have that basis uncontracted, and SBKJC core potentials, after Huo and Kim (Chem. Phys. Lett. 319, 576). Ionisation from those cores is left out.", "on_G₀W₀'s_levels": "The same sum, on ωB97X-D3(BJ)'s orbitals in that basis, with their binding energies from PySCF's G₀W₀ (density-fitted, by analytic continuation), and with no level moved. Each estimates a band of the photoelectron spectrum, without spin–orbit coupling, though beyond about 20 eV a real band often breaks up into satellites. Levels that DFT puts deeper than 40 eV only keep DFT's energies, and are marked so. A level's make-up is Löwdin's, in the free atoms' orbitals. Each spin has levels of its own, which only roughly stand for the ion's multiplets.", "dipole_and_polarisability": "ωB97M-V without its VV10 term, in PySCF, with all electrons in x2c-TZVPPall and diffuse functions. The polarisability is the electronic part alone, from the dipole in small static fields."}, "checks_against_measurements": ["On 1 measured peak cross section of a transition metal's compound, BEB on Hartree–Fock's levels is off by 0.30 Å² (2.0%), but that is too few to judge. BEB on G₀W₀'s levels is off by 9.7%.", "The rates, and the cross sections away from the peak, aren't checked.", "On 23 measured first photoelectron bands of transition metals' compounds (mostly closed shells), G₀W₀ is off by a mean of 0.25 eV (2.6%) and at most 0.7 eV, which passes the limit of 5% that was set beforehand. Their deeper levels aren't checked.", "On 16 measured polarisabilities (of hydrides, halides, three metallocenes and OsO4), ωB97M-V is off by a mean of 0.31 Å³ (3.6%), which passes the limit of 6% that was set beforehand, as do its trends. It had no case like this one, so this counts as unchecked."], "doubts": ["Some of these results are doubtful; see the notes after them."], "vertical_ionisation_energy_eV": {"ωB97M-V": 8.86, "PBE0-D3(BJ)": 8.7, "r²SCAN-D4": 8.59, "B2GP-PLYP-D3(BJ)": 8.75, "CCSD(T)": 8.74}, "Hartree–Fock_orbitals_[binding_eV,kinetic_eV,electrons]": [[10.3, 46.6, 1, "moved to the ionisation energy"], [10.5, 39.8, 1], [11.1, 35.6, 1], [11.2, 54.7, 1], [11.7, 40.9, 1], [11.8, 23.0, 1], [12.8, 37.5, 1], [13.0, 43.1, 2], [13.4, 22.5, 1], [13.5, 47.2, 1], [13.7, 38.0, 1], [14.1, 52.4, 1], [14.2, 40.5, 1], [14.6, 57.9, 1], [28.1, 15.8, 2], [59.6, 59.9, 3], [62.2, 59.7, 3], [87.2, 37.2, 1], [89.4, 37.1, 1]], "BEB_cross_section_Å²": {"10 eV": 0.079, "12 eV": 0.396, "15 eV": 1.65, "20 eV": 4.01, "30 eV": 6.9, "50 eV": 9.08, "70 eV": 9.49, "100 eV": 9.21, "200 eV": 7.35, "500 eV": 4.34, "1000 eV": 2.64}, "its_peak": {"eV": 72, "Å²": 9.49}, "BEB_rate_coefficient_for_Maxwellian_electrons_m³_per_s": {"kT = 2 eV": {"value": 2.7e-16, "with_the_methods'_highest_and_lowest_ionisation_energies": [2.7e-16, 2.8e-16]}, "kT = 3 eV": {"value": 2.2e-15, "with_the_methods'_highest_and_lowest_ionisation_energies": [2.2e-15, 2.3e-15]}, "kT = 5 eV": {"value": 1.4e-14, "with_the_methods'_highest_and_lowest_ionisation_energies": [1.4e-14, 1.4e-14]}, "kT = 10 eV": {"value": 7e-14, "with_the_methods'_highest_and_lowest_ionisation_energies": [7e-14, 7.1e-14]}}, "on_G₀W₀'s_levels": {"G₀W₀_levels_[binding_eV,kinetic_eV,electrons,make-up]": [[8.7, 54.4, 1, "64% Ru 4d, 31% Cl 3p"], [9.1, 62.2, 1, "92% Ru 4d"], [9.2, 52.8, 1, "59% Ru 4d, 37% Cl 3p"], [9.6, 62.0, 1, "91% Ru 4d"], [9.7, 51.9, 1, "53% Ru 4d, 46% Cl 3p"], [11.4, 24.5, 1, "88% Cl 3p"], [11.9, 30.4, 2, "65% Cl 3p, 26% Ru 4d"], [12.0, 42.8, 1, "60% Ru 4d, 38% H 1s"], [12.3, 39.5, 1, "50% Cl 3p, 47% Ru 4d"], [12.3, 45.1, 1, "64% Ru 4d, 32% H 1s"], [12.4, 25.1, 1, "46% H 1s, 26% Cl 3p"], [12.4, 30.8, 1, "33% H 1s, 29% Cl 3p"], [13.0, 35.8, 2, "46% Cl 3p, 34% Ru 4d"], [24.1, 16.1, 2, "92% Cl 3s"], [53.1, 60.1, 4, "99% Ru 4p", "DFT's"], [54.1, 60.2, 2, "99% Ru 4p", "DFT's"], [76.9, 37.4, 2, "97% Ru 4s", "DFT's"]], "BEB_cross_section_Å²": {"10 eV": 0.208, "12 eV": 0.808, "15 eV": 2.66, "20 eV": 5.36, "30 eV": 8.58, "50 eV": 10.8, "70 eV": 11.2, "100 eV": 10.8, "200 eV": 8.48, "500 eV": 4.97, "1000 eV": 3.0}, "its_peak": {"eV": 68, "Å²": 11.2}, "BEB_rate_coefficient_for_Maxwellian_electrons_m³_per_s": {"kT = 2 eV": 4.7e-16, "kT = 3 eV": 3.4e-15, "kT = 5 eV": 2e-14, "kT = 10 eV": 9e-14}, "agreement": "Its first level, at 8.73 eV, is 1% below ωB97M-V's vertical ionisation energy without its spin–orbit shift. Its peak is 18% above that on Hartree–Fock's levels, and its rate at kT = 3 eV is 57% above theirs."}, "in_ωB97M-V": {"dipole_moment_D": 3.66, "mean_polarisability_Å³": 8.03}, "atoms_in_ωB97X-D3(BJ)_Å": "Ru 0.000 0.000 0.000; H -0.325 1.372 -0.604; H -0.592 0.890 1.100; Cl 2.091 0.391 0.446", "notes_on_the_results": {"doubts": ["One start of RuH2Cl rearranged or fell apart, and ended 0.3 eV lower in the search's def2-SVP. The values are for the intact form."]}, "run_times": ["ωB97X-D3(BJ) relaxations of a neutral species, with its vibrations, and its single points in four functionals and with spin–orbit coupling, and its ions at that structure, its Hartree–Fock orbitals and its dipole in small fields, in PySCF (4 atoms): 391 s on 4 vCPUs (Intel Xeon).", "ωB97X-D3(BJ) single points of a neutral and its cation, with the neutral's Hartree–Fock orbitals and G0W0 levels, in PySCF (4 atoms): 47 s on 4 vCPUs (Intel Xeon)."]}